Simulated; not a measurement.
{"formula": "CuInCr4Se8", "space_group": "F-43m", "property": "orbital make-up of the electronic states", "method": {"name": "r²SCAN, with Löwdin's projections of the states", "program": "our DFT code", "known_error": "In our tests on 61 crystals, our DFT code and VASP agreed within 0.05 eV on a centre and 1 point on a share nine times in ten, but another choice of orbitals often changes a share by 10 to 60% of itself, and typically moves a centre by 0.1 eV, or by 0.3 for an early metal's d and 0.7 for a metal's p."}, "notes": ["Our DFT code projects the states on free atoms' orbitals, made orthogonal by Löwdin's method, and our own script averages over energy, so counts and shares are approximate.", "A shell's centre is the mean energy of the middle 80% of its filled states, over all its element's atoms, and its marks are the means around their 10% and 90% points. Its count includes its share of the bonds, so a formally empty shell has one too.", "Energies are from the valence-band top, and states are counted down to −12 eV, or −17 for In 5s, In 5p, Cr 3d and Se 4p. A shell may have gaps between its marks, so its centre is a mean and needn't be a level. Weight in a distant band can pull a mark far out, and the centre too.", "The shares of the highest filled and the lowest empty state are means over any states that are degenerate with them. Those within 0.3 eV can differ, since a flatter band nearby can outweigh that state.", "The rest of the states lies in shells that aren't named, such as most elements' outer s, or in no orbital, as between the atoms. Most metals' empty p shells aren't projected on, so their neighbours' counts and shares take in part of that weight.", "These states are calculated without spin–orbit coupling, which would split In 5p and Se 4p.", "The remaining notes are on the crystal's structure and ground state.", "r²SCAN can choose the wrong magnetic order, or give one to a crystal that really has none."], "caution": "Some of these results are doubtful; see the notes after them.", "values": {"filled_shells": {"Cu 3d": {"electrons_per_atom": 9.7, "centre_eV": -1.6, "lower_mark_eV": -3.1, "upper_mark_eV": -0.6}, "In 5s": {"electrons_per_atom": 1.0, "centre_eV": -6.92, "lower_mark_eV": -13.7, "upper_mark_eV": -3.3}, "In 5p": {"electrons_per_atom": 1.6, "centre_eV": null, "lower_mark_eV": null, "upper_mark_eV": -1.7}, "Cr 3d": {"electrons_per_atom": 4.7, "centre_eV": -2.28, "lower_mark_eV": -4.7, "upper_mark_eV": -1.1}, "Se 4p": {"electrons_per_atom": 4.6, "centre_eV": -3.11, "lower_mark_eV": -5.1, "upper_mark_eV": -1.1}}, "shares_within_0.3_eV_of_the_valence_band_top_percent": {"Se 4p": 61, "Cu 3d": 17, "Cr 3d": 17, "In 5p": 1, "the rest": 4}, "shares_within_0.3_eV_of_the_conduction_band_bottom_percent": {"Cr 3d": 35, "In 5s": 32, "Se 4p": 18, "Cu 3d": 1, "In 5p": 1, "the rest": 12}, "shares_of_the_highest_filled_state_percent": {"Se 4p": 71, "Cu 3d": 16, "Cr 3d": 8, "In 5p": 1, "the rest": 4}, "shares_of_the_lowest_empty_state_percent": {"In 5s": 39, "Cr 3d": 36, "Se 4p": 11, "the rest": 14}, "other_spins_edge_below_the_valence_band_top_eV": 0.06, "other_spins_edge_above_the_conduction_band_bottom_eV": 0.47, "top_and_bottom_have_opposite_spins": true}, "structure": {"cell": {"a": 10.637}, "sites": [["Cu", "4a", 0, 0, 0], ["In", "4c", 0.25, 0.25, 0.25], ["Cr", "16e", 0.6295, 0.6295, 0.6295], ["Se", "16e", 0.3892, 0.3892, 0.3892], ["Se", "16e", 0.8667, 0.8667, 0.8667]], "relaxed_in": "r²SCAN", "starting_structure": "a calculated one from the Materials Project"}, "ground_state": {"method": "r²SCAN", "program": "our DFT code", "energy_above_hull_meV_per_atom": 0, "magnetic_order": "ferromagnetic"}, "notes_on_the_results": {"notes": ["Part of In 5p lies far down, among the s bands, which pull its lower mark down to −13.4 eV, and can pull its centre too, which comes out at −6.22 eV, so neither is given as a value.", "At the conduction-band bottom the band is so light that few k-points lie near it, so the shares within 0.3 eV of it may be off by 10 points.", "The remaining notes are on the crystal's structure and ground state.", "The gap depends on the magnetic order: on the k-points of the final runs in r²SCAN, an order with opposed spins at +7.5 meV per Cr has a gap about 0.6 eV wider than the given order's.", "Calculated moments can open a gap as narrow as this crystal's in one that is really a metal, as r²SCAN's do in TaSe₂, though a real gap may also be wider."]}, "run_times": {"this_property": ["Our DFT code, r²SCAN single point with density of states (14 atoms, 5×5×5 k-mesh, 9×9×9 k-mesh for the density of states, spin-polarised): 45 s on 16 vCPUs (AMD EPYC)."]}}